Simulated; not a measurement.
{"formula": "Sr2SiSe4", "space_group": "Ama2", "property": "infrared spectrum", "method": {"name": "r²SCAN+rVV10, from the harmonic vibrations at Γ and the Born charges, with the response to a field in r²SCAN", "program": "dft", "known_error": "In our tests of r²SCAN on 200 measured infrared and Raman lines of 41 crystals, half of the frequencies were within 1.6% and nine in ten within 7%, soft ones worst, but no intensity was compared with a measurement."}, "notes": ["By symmetry, the optical modes are 8A2, seen in Raman spectra alone; and 11A1 + 8B1 + 12B2, seen in both Raman and infrared spectra.", "Only a few kinds of bond are examined in naming a mode's motion, so it may also stretch others.", "The lines are at their harmonic, transverse frequencies. Stability away from Γ wasn't calculated. Intensities are areas, averaged over directions and for a mole of the formula as it's written. A relative one has the largest as 100, and is null where symmetry forbids the line. Brackets give the direction of the field that is absorbed. Only the main shares of the kinetic energy are given.", "The remaining notes are on the crystal's structure and ground state.", "The gap in r²SCAN+rVV10 is typically 20 to 30% too narrow, by our tests."], "caution": "Some of these results are doubtful; see the notes after them.", "values": {"infrared_active_lines": 31, "strongest_line_cm-1": 414, "its_intensity_km_per_mol": 324, "total_intensity_km_per_mol": 1672, "highest_polar_longitudinal_frequency_cm-1": 435, "lines": [{"frequency_cm-1": 41, "symmetry": "A2", "relative_intensity": null, "raman_active": true, "kinetic_energy": "Sr 65%, Se 35%"}, {"frequency_cm-1": 51, "symmetry": "B1 (∥ a)", "relative_intensity": 8, "raman_active": true, "kinetic_energy": "Sr 59%, Se 40%"}, {"frequency_cm-1": 52, "symmetry": "A2", "relative_intensity": null, "raman_active": true, "kinetic_energy": "Sr 63%, Se 37%"}, {"frequency_cm-1": 55, "symmetry": "A1 (∥ c)", "relative_intensity": 1, "raman_active": true, "kinetic_energy": "Se 81%", "motion": "shifts SiSe₄ groups"}, {"frequency_cm-1": 63, "symmetry": "B2 (∥ b)", "relative_intensity": 0, "raman_active": true, "kinetic_energy": "Se 68%, Sr 25%", "motion": "shifts SiSe₄ groups"}, {"frequency_cm-1": 67, "symmetry": "A1 (∥ c)", "relative_intensity": 2, "raman_active": true, "kinetic_energy": "Sr 60%, Se 39%"}, {"frequency_cm-1": 74, "symmetry": "B2 (∥ b)", "relative_intensity": 12, "raman_active": true, "kinetic_energy": "Se 51%, Sr 46%"}, {"frequency_cm-1": 80, "symmetry": "B1 (∥ a)", "relative_intensity": 0, "raman_active": true, "kinetic_energy": "Sr 53%, Se 47%"}, {"frequency_cm-1": 87, "symmetry": "A1 (∥ c)", "relative_intensity": 13, "raman_active": true, "kinetic_energy": "Sr 63%, Se 36%"}, {"frequency_cm-1": 97, "symmetry": "A2", "relative_intensity": null, "raman_active": true, "kinetic_energy": "Se 83%"}, {"frequency_cm-1": 98, "symmetry": "B2 (∥ b)", "relative_intensity": 27, "raman_active": true, "kinetic_energy": "Sr 65%, Se 33%"}, {"frequency_cm-1": 100, "symmetry": "B1 (∥ a)", "relative_intensity": 0, "raman_active": true, "kinetic_energy": "Se 76%, Sr 24%", "motion": "turns SiSe₄ groups"}, {"frequency_cm-1": 107, "symmetry": "A2", "relative_intensity": null, "raman_active": true, "kinetic_energy": "Se 92%", "motion": "turns SiSe₄ groups"}, {"frequency_cm-1": 110, "symmetry": "B1 (∥ a)", "relative_intensity": 25, "raman_active": true, "kinetic_energy": "Se 61%, Sr 35%"}, {"frequency_cm-1": 113, "symmetry": "A2", "relative_intensity": null, "raman_active": true, "kinetic_energy": "Se 65%, Sr 29%"}, {"frequency_cm-1": 120, "symmetry": "B2 (∥ b)", "relative_intensity": 4, "raman_active": true, "kinetic_energy": "Sr 55%, Se 45%"}, {"frequency_cm-1": 121, "symmetry": "A1 (∥ c)", "relative_intensity": 7, "raman_active": true, "kinetic_energy": "Sr 55%, Se 44%"}, {"frequency_cm-1": 131, "symmetry": "B1 (∥ a)", "relative_intensity": 0, "raman_active": true, "kinetic_energy": "Se 63%, Sr 37%"}, {"frequency_cm-1": 136, "symmetry": "B2 (∥ b)", "relative_intensity": 3, "raman_active": true, "kinetic_energy": "Se 64%, Sr 34%"}, {"frequency_cm-1": 137, "symmetry": "A1 (∥ c)", "relative_intensity": 8, "raman_active": true, "kinetic_energy": "Se 63%, Sr 35%", "motion": "bends SiSe₄ groups"}, {"frequency_cm-1": 142, "symmetry": "B2 (∥ b)", "relative_intensity": 3, "raman_active": true, "kinetic_energy": "Se 83%", "motion": "bends SiSe₄ groups"}, {"frequency_cm-1": 142, "symmetry": "B1 (∥ a)", "relative_intensity": 0, "raman_active": true, "kinetic_energy": "Se 78%, Sr 18%", "motion": "bends SiSe₄ groups"}, {"frequency_cm-1": 144, "symmetry": "A2", "relative_intensity": null, "raman_active": true, "kinetic_energy": "Se 80%, Sr 18%", "motion": "bends SiSe₄ groups"}, {"frequency_cm-1": 147, "symmetry": "A1 (∥ c)", "relative_intensity": 8, "raman_active": true, "kinetic_energy": "Se 79%, Sr 15%", "motion": "bends SiSe₄ groups"}, {"frequency_cm-1": 147, "symmetry": "B2 (∥ b)", "relative_intensity": 1, "raman_active": true, "kinetic_energy": "Sr 68%, Se 30%"}, {"frequency_cm-1": 158, "symmetry": "A1 (∥ c)", "relative_intensity": 5, "raman_active": true, "kinetic_energy": "Se 92%", "motion": "bends SiSe₄ groups"}, {"frequency_cm-1": 159, "symmetry": "A2", "relative_intensity": null, "raman_active": true, "kinetic_energy": "Se 92%", "motion": "bends SiSe₄ groups"}, {"frequency_cm-1": 163, "symmetry": "B2 (∥ b)", "relative_intensity": 8, "raman_active": true, "kinetic_energy": "Se 73%, Sr 24%", "motion": "bends SiSe₄ groups"}, {"frequency_cm-1": 186, "symmetry": "B1 (∥ a)", "relative_intensity": 37, "raman_active": true, "kinetic_energy": "Se 58%, Sr 41%"}, {"frequency_cm-1": 194, "symmetry": "A1 (∥ c)", "relative_intensity": 39, "raman_active": true, "kinetic_energy": "Se 74%, Sr 24%", "motion": "bends SiSe₄ groups"}, {"frequency_cm-1": 198, "symmetry": "B2 (∥ b)", "relative_intensity": 8, "raman_active": true, "kinetic_energy": "Se 66%, Sr 34%"}, {"frequency_cm-1": 218, "symmetry": "A1 (∥ c)", "relative_intensity": 0, "raman_active": true, "kinetic_energy": "Se 100%", "motion": "stretches Si–Se symmetrically"}, {"frequency_cm-1": 222, "symmetry": "B2 (∥ b)", "relative_intensity": 0, "raman_active": true, "kinetic_energy": "Se 97%", "motion": "stretches Si–Se symmetrically"}, {"frequency_cm-1": 397, "symmetry": "B2 (∥ b)", "relative_intensity": 87, "raman_active": true, "kinetic_energy": "Si 84%, Se 16%", "motion": "stretches Si–Se antisymmetrically"}, {"frequency_cm-1": 402, "symmetry": "A1 (∥ c)", "relative_intensity": 7, "raman_active": true, "kinetic_energy": "Si 85%, Se 15%", "motion": "stretches Si–Se antisymmetrically"}, {"frequency_cm-1": 409, "symmetry": "B1 (∥ a)", "relative_intensity": 99, "raman_active": true, "kinetic_energy": "Si 83%, Se 17%", "motion": "stretches Si–Se antisymmetrically"}, {"frequency_cm-1": 414, "symmetry": "A1 (∥ c)", "relative_intensity": 100, "raman_active": true, "kinetic_energy": "Si 85%", "motion": "stretches Si–Se antisymmetrically"}, {"frequency_cm-1": 424, "symmetry": "B2 (∥ b)", "relative_intensity": 1, "raman_active": true, "kinetic_energy": "Si 85%", "motion": "stretches Si–Se antisymmetrically"}, {"frequency_cm-1": 428, "symmetry": "A2", "relative_intensity": null, "raman_active": true, "kinetic_energy": "Si 83%, Se 16%", "motion": "stretches Si–Se antisymmetrically"}]}, "structure": {"cell": {"a": 10.167, "b": 10.503, "c": 7.4}, "sites": [["Sr", "4a", 0, 0, 0], ["Sr", "4b", 0.25, 0.1908, 0.4417], ["Si", "4b", 0.25, 0.2733, 0.9589], ["Se", "4b", 0.25, 0.0815, 0.8123], ["Se", "4b", 0.25, 0.4267, 0.7387], ["Se", "8c", 0.0653, 0.2844, 0.1328]], "relaxed_in": "r²SCAN+rVV10", "starting_structure": "a calculated one, made by putting other elements into a structure from the Materials Project or the Crystallography Open Database and relaxing it with the learned potential PET-OMat"}, "ground_state": {"method": "r²SCAN+rVV10", "program": "dft", "energy_above_hull_meV_per_atom": 10, "magnetic_order": "none"}, "notes_on_the_results": {"notes": ["The second strongest line, at 409 cm⁻¹, is 99% as strong as the strongest, so a small error could make them change places.", "The Born charges, as means over directions and each element's atoms, are 2.50 for Sr, 2.58 for Si and −1.89 for Se. A line's dipole needn't follow from the mean Born charges, since their principal values run from −2.42 to −1.42 for Se.", "The remaining notes are on the crystal's structure and ground state.", "The crystal lies 10 meV per atom above another structure of this formula, one from our own calculations in space group P2_1."]}, "run_times": {"this_property": ["r²SCAN+rVV10 finite-difference Γ-point phonons with their ground state (14 atoms, 48 k-points): 2.7 min on 16 vCPUs (AMD EPYC).", "r²SCAN DFPT permittivity and Born charges with their ground state (14 atoms, 48 k-points, further k-points of its own for the field's response): 27 s on 16 vCPUs (AMD EPYC).", "Together these used 51 vCPU-minutes."]}}